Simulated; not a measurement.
{"formula": "Mg5Ir2AgIn2", "space_group": "P4/mbm", "property": "plasma frequency and Fermi velocity", "method": {"name": "r²SCAN", "program": "The DFT code and BoltzTraP2 26.3.1", "known_error": "In our tests on 28 metals, its plasma frequencies missed the measured ones by 13% in the median and were mostly too high, most of all in the magnets Fe and FeSn, at 1.7 and 2.6 times the measured."}, "notes": ["BoltzTraP2 interpolated the bands from 960 irreducible k-points. The sums over the Fermi surface are at 300 K, without spin–orbit coupling. The plasma frequency is Drude's, unscreened. All electrons are taken to have one mean free path λ, which isn't calculated. Correlations that make electrons heavier are left out."], "structure": {"cell": {"a": 9.529, "c": 4.169}, "sites": [["Mg", "2c", 0, 0.5, 0.5], ["Mg", "8j", 0.0784, 0.2059, 0.5], ["Ir", "4g", 0.3789, 0.8789, 0], ["Ag", "2a", 0, 0, 0], ["In", "4g", 0.172, 0.672, 0]], "relaxed_in": "r²SCAN", "starting_structure": "a calculated one from the Alexandria database"}, "values": {"plasma_frequency_eV": 4.21, "rms_fermi_velocity_1e5_m_per_s": 6.63, "resistivity_times_mean_free_path_1e-16_ohm_m2": 20.0, "lowest_plasma_frequency_eV": 3.01, "highest_plasma_frequency_eV": 5.91, "resistivity_times_mean_free_path_along_best_axis_1e-16_ohm_m2": 10.7, "resistivity_times_mean_free_path_along_worst_axis_1e-16_ohm_m2": 35.2}, "ground_state": {"method": "r²SCAN", "program": "dft", "energy_above_hull_meV_per_atom": 100, "magnetic_order": "none"}, "notes_on_the_results": {"notes": ["The plasma frequency is 3.01 eV in the ab plane and 5.91 along c, with a root mean square of 4.21. On their own k-mesh, these sums have 0.29 states per eV and atom at the Fermi level.", "The resistivity times λ is 35.2 × 10⁻¹⁶ Ω m² in the ab plane and 10.7 along c, with a harmonic mean of 20.0."]}, "run_times": {"this_property": ["r²SCAN single point with band energies, 10 runs (20 atoms, 112 k-points): from 15 s (bands at 33 k-points) to 66 s (bands at 480 k-points) on 16 vCPUs (Intel Xeon), summing to 7.7 min.", "BoltzTraP2, band interpolation and Boltzmann transport, 5 runs (20 atoms, 12 bands): from 3 s (33 irreducible k-points) to 10 s (960 irreducible k-points) on 4 vCPUs (AMD EPYC), summing to 28 s.", "Together these used 2.1 vCPU-hours."]}}